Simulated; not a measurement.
{"formula": "Zn2Mn(AsO4)2", "space_group": "P-1", "property": "Bader charges", "method": {"name": "r²SCAN+U (U = 1.7 eV on Mn), with Bader's analysis of the density", "program": "our DFT code", "known_error": "In our tests on over 100 crystals, our DFT code's and VASP's mean charges of an element differed by 0.01 e in the median, and by about 0.3 e at most, in perchlorates, where our DFT code's match a calculation with all the electrons."}, "notes": ["Sites are numbered by element in the order of the structure's list, and are given only where an element's atoms differ by 0.05 e or more.", "A Bader charge is not an oxidation state: in a salt it's usually smaller, and in an alloy it also counts how the atoms share the space.", "Our own script averages the atoms' charges, and gives any maximum of the density on a bond between two like atoms of a non-metal or metalloid to those atoms.", "The remaining notes are on the crystal's structure and ground state.", "In our tests on oxides of divalent Mn or Ni, the gap in r²SCAN with a U was mostly too narrow, by up to 1.8 eV.", "r²SCAN+U can choose the wrong magnetic order, or give one to a crystal that really has none."], "structure": {"cell": {"a": 5.291, "b": 5.272, "c": 6.626, "alpha": 73.4, "beta": 87.52, "gamma": 66.02}, "sites": [["Zn", "2i", 0.2846, 0.233, 0.3101], ["Mn", "1a", 0, 0, 0], ["As", "2i", 0.3515, 0.3843, 0.7772], ["O", "2i", 0.1079, 0.723, 0.6786], ["O", "2i", 0.2451, 0.217, 0.0009], ["O", "2i", 0.3378, 0.607, 0.1781], ["O", "2i", 0.3999, 0.1733, 0.6149]], "relaxed_in": "r²SCAN+U (U = 1.7 eV on Mn)", "starting_structure": "a calculated one from the Open Quantum Materials Database"}, "values": {"mean_charges_e": {"Zn": 1.42, "Mn": 1.58, "As": 2.83, "O": -1.26}, "charges_of_unlike_sites_e": {"O1": -1.22, "O2": -1.28, "O3": -1.27, "O4": -1.25}, "mean_basin_volumes_Å3": {"Zn": 9.9, "Mn": 12.0, "As": 7.4, "O": 14.3}}, "ground_state": {"method": "r²SCAN+U", "program": "our DFT code", "energy_above_hull_meV_per_atom": 9, "magnetic_order": "antiferromagnetic"}, "run_times": {"this_property": ["Our DFT code, r²SCAN+U single point with Bader charges (26 atoms, 140 k-points, spin-polarised): 44 s on 16 vCPUs (AMD EPYC)."]}}